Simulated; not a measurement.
{"formula": "GeF2", "space_group": "P2_12_12_1", "property": "infrared spectrum", "method": {"name": "r²SCAN+rVV10, from the harmonic vibrations at Γ and the Born charges, with the response to a field in r²SCAN", "program": "dft", "known_error": "In our tests of r²SCAN on 200 measured infrared and Raman lines of 41 crystals, half of the frequencies were within 1.6% and nine in ten within 7%, soft ones worst, but no intensity was compared with a measurement."}, "notes": ["By symmetry, the optical modes are 9A, seen in Raman spectra alone; and 8B1 + 8B2 + 8B3, seen in both Raman and infrared spectra.", "Only a few kinds of bond are examined in naming a mode's motion, so it may also stretch others.", "The lines are at their harmonic, transverse frequencies. Stability away from Γ wasn't calculated. Intensities are areas, averaged over directions and for a mole of the formula as it's written. A relative one has the largest as 100, and is null where symmetry forbids the line. Brackets give the direction of the field that is absorbed. Only the main shares of the kinetic energy are given.", "The remaining notes are on the crystal's structure and ground state.", "The gap of a halide in r²SCAN+rVV10 is typically 25 to 35% too narrow, by our tests."], "values": {"infrared_active_lines": 24, "strongest_line_cm-1": 398, "its_intensity_km_per_mol": 270, "total_intensity_km_per_mol": 1256, "highest_polar_longitudinal_frequency_cm-1": 595, "lines": [{"frequency_cm-1": 46, "symmetry": "A", "relative_intensity": null, "raman_active": true, "kinetic_energy": "Ge 64%, F 36%"}, {"frequency_cm-1": 46, "symmetry": "B1 (∥ c)", "relative_intensity": 9, "raman_active": true, "kinetic_energy": "Ge 71%, F 29%"}, {"frequency_cm-1": 60, "symmetry": "A", "relative_intensity": null, "raman_active": true, "kinetic_energy": "Ge 54%, F 46%"}, {"frequency_cm-1": 78, "symmetry": "B3 (∥ a)", "relative_intensity": 0, "raman_active": true, "kinetic_energy": "F 90%"}, {"frequency_cm-1": 80, "symmetry": "B2 (∥ b)", "relative_intensity": 3, "raman_active": true, "kinetic_energy": "F 83%, Ge 17%"}, {"frequency_cm-1": 96, "symmetry": "A", "relative_intensity": null, "raman_active": true, "kinetic_energy": "F 79%, Ge 21%"}, {"frequency_cm-1": 99, "symmetry": "B2 (∥ b)", "relative_intensity": 39, "raman_active": true, "kinetic_energy": "F 58%, Ge 42%"}, {"frequency_cm-1": 105, "symmetry": "A", "relative_intensity": null, "raman_active": true, "kinetic_energy": "F 79%, Ge 21%"}, {"frequency_cm-1": 106, "symmetry": "B3 (∥ a)", "relative_intensity": 10, "raman_active": true, "kinetic_energy": "Ge 75%, F 25%"}, {"frequency_cm-1": 111, "symmetry": "B1 (∥ c)", "relative_intensity": 0, "raman_active": true, "kinetic_energy": "F 60%, Ge 40%"}, {"frequency_cm-1": 130, "symmetry": "A", "relative_intensity": null, "raman_active": true, "kinetic_energy": "Ge 50%, F 50%"}, {"frequency_cm-1": 132, "symmetry": "B2 (∥ b)", "relative_intensity": 3, "raman_active": true, "kinetic_energy": "Ge 60%, F 40%"}, {"frequency_cm-1": 149, "symmetry": "B1 (∥ c)", "relative_intensity": 11, "raman_active": true, "kinetic_energy": "Ge 58%, F 42%"}, {"frequency_cm-1": 151, "symmetry": "B3 (∥ a)", "relative_intensity": 11, "raman_active": true, "kinetic_energy": "F 53%, Ge 47%"}, {"frequency_cm-1": 171, "symmetry": "B2 (∥ b)", "relative_intensity": 34, "raman_active": true, "kinetic_energy": "F 81%, Ge 19%", "motion": "stretches Ge–F"}, {"frequency_cm-1": 179, "symmetry": "B1 (∥ c)", "relative_intensity": 19, "raman_active": true, "kinetic_energy": "F 93%"}, {"frequency_cm-1": 198, "symmetry": "B3 (∥ a)", "relative_intensity": 4, "raman_active": true, "kinetic_energy": "F 70%, Ge 30%"}, {"frequency_cm-1": 199, "symmetry": "A", "relative_intensity": null, "raman_active": true, "kinetic_energy": "F 63%, Ge 37%"}, {"frequency_cm-1": 212, "symmetry": "B2 (∥ b)", "relative_intensity": 20, "raman_active": true, "kinetic_energy": "F 89%"}, {"frequency_cm-1": 231, "symmetry": "B1 (∥ c)", "relative_intensity": 18, "raman_active": true, "kinetic_energy": "F 87%"}, {"frequency_cm-1": 234, "symmetry": "B3 (∥ a)", "relative_intensity": 0, "raman_active": true, "kinetic_energy": "F 89%"}, {"frequency_cm-1": 238, "symmetry": "B2 (∥ b)", "relative_intensity": 3, "raman_active": true, "kinetic_energy": "F 65%, Ge 35%"}, {"frequency_cm-1": 248, "symmetry": "A", "relative_intensity": null, "raman_active": true, "kinetic_energy": "F 97%"}, {"frequency_cm-1": 250, "symmetry": "B3 (∥ a)", "relative_intensity": 21, "raman_active": true, "kinetic_energy": "F 80%, Ge 20%"}, {"frequency_cm-1": 267, "symmetry": "B1 (∥ c)", "relative_intensity": 1, "raman_active": true, "kinetic_energy": "F 91%"}, {"frequency_cm-1": 347, "symmetry": "A", "relative_intensity": null, "raman_active": true, "kinetic_energy": "F 73%, Ge 27%", "motion": "stretches Ge–F"}, {"frequency_cm-1": 372, "symmetry": "B2 (∥ b)", "relative_intensity": 55, "raman_active": true, "kinetic_energy": "F 72%, Ge 28%", "motion": "stretches Ge–F"}, {"frequency_cm-1": 398, "symmetry": "B1 (∥ c)", "relative_intensity": 100, "raman_active": true, "kinetic_energy": "F 81%, Ge 19%", "motion": "stretches Ge–F"}, {"frequency_cm-1": 462, "symmetry": "A", "relative_intensity": null, "raman_active": true, "kinetic_energy": "F 77%, Ge 23%", "motion": "stretches Ge–F"}, {"frequency_cm-1": 476, "symmetry": "B3 (∥ a)", "relative_intensity": 21, "raman_active": true, "kinetic_energy": "F 75%, Ge 25%", "motion": "stretches Ge–F"}, {"frequency_cm-1": 507, "symmetry": "B3 (∥ a)", "relative_intensity": 64, "raman_active": true, "kinetic_energy": "F 84%, Ge 16%", "motion": "stretches Ge–F"}, {"frequency_cm-1": 527, "symmetry": "B1 (∥ c)", "relative_intensity": 4, "raman_active": true, "kinetic_energy": "F 83%, Ge 17%", "motion": "stretches Ge–F"}, {"frequency_cm-1": 549, "symmetry": "B2 (∥ b)", "relative_intensity": 12, "raman_active": true, "kinetic_energy": "F 79%, Ge 21%", "motion": "stretches Ge–F"}]}, "structure": {"cell": {"a": 4.458, "b": 5.118, "c": 8.02}, "sites": [["Ge", "4a", 0.2479, 0.0052, 0.1271], ["F", "4a", 0.0399, 0.5886, 0.5275], ["F", "4a", 0.0691, 0.2337, 0.2841]], "relaxed_in": "r²SCAN+rVV10", "starting_structure": "a measured one from the Crystallography Open Database"}, "ground_state": {"method": "r²SCAN+rVV10", "program": "dft", "energy_above_hull_meV_per_atom": 21, "magnetic_order": "none"}, "notes_on_the_results": {"notes": ["The Born charges, as means over directions and each element's atoms, are 2.80 for Ge and −1.40 for F. A line's dipole needn't follow from the mean Born charges, since their principal values run from −3.13 to −0.54 for F.", "The remaining notes are on the crystal's structure and ground state.", "Its volume ends 9% smaller than in the measured structure from which it began. The calculation leaves out thermal and zero-point expansion."]}, "run_times": {"this_property": ["r²SCAN+rVV10 finite-difference Γ-point phonons with their ground state (12 atoms, 48 k-points): 40 s on 16 vCPUs (AMD EPYC).", "r²SCAN DFPT permittivity and Born charges with their ground state (12 atoms, 48 k-points, further k-points of its own for the field's response): 9 s on 16 vCPUs (AMD EPYC).", "Together these used 13 vCPU-minutes."]}}